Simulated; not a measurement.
{"formula": "Hf3NiRhPdAl3", "space_group": "P-6", "property": "Bader charges", "method": {"name": "r²SCAN, with Bader's analysis of the density", "program": "our DFT code", "known_error": "In our tests on over 100 crystals, our DFT code's and VASP's mean charges of an element differed by 0.01 e in the median, and by about 0.3 e at most, in perchlorates, where our DFT code's match a calculation with all the electrons."}, "notes": ["A Bader charge is not an oxidation state: in a salt it's usually smaller, and in an alloy it also counts how the atoms share the space.", "Our own script averages the atoms' charges, and gives any maximum of the density on a bond between two like atoms of a non-metal or metalloid to those atoms.", "Electrons between the atoms, as in an electride, count as an atom's unless the density has a maximum there.", "The values leave out spin–orbit coupling."], "values": {"mean_charges_e": {"Hf": 1.6, "Ni": -3.06, "Rh": -2.65, "Pd": -2.36, "Al": 1.09}, "mean_basin_volumes_Å3": {"Hf": 14.0, "Ni": 24.4, "Rh": 25.4, "Pd": 25.2, "Al": 10.5}}, "structure": {"cell": {"a": 7.143, "c": 3.364}, "sites": [["Hf", "3j", 0.0086, 0.4025, 0], ["Ni", "1a", 0, 0, 0], ["Rh", "1d", "1/3", "2/3", 0.5], ["Pd", "1f", "2/3", "1/3", 0.5], ["Al", "3k", 0.2496, 0.2467, 0.5]], "relaxed_in": "r²SCAN", "starting_structure": "a calculated one from the Open Quantum Materials Database"}, "ground_state": {"method": "r²SCAN", "program": "our DFT code", "energy_above_hull_meV_per_atom": 0, "magnetic_order": "none"}, "run_times": {"this_property": ["Our DFT code, r²SCAN single point with Bader charges (9 atoms, 735 k-points): 58 s on 4 vCPUs (AMD EPYC)."]}}